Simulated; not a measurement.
{"formula": "MnGa2I6Cl2", "space_group": "C2/m", "property": "magnetic ground state among collinear orders", "method": {"name": "r²SCAN+U+rVV10 (U = 1.7 eV on Mn)", "program": "dft", "known_error": "On oxides and halides with a U in our tests, it told rightly whether a magnet has a net moment or is an antiferromagnet in 158 of 184, missed measured ordered moments by 0.3 μB on average, and gave an order to 10 of 11 that really have none. Its competing phases and elements may have used any of our builds. Put on one zero, their energies agreed within 0.13 meV per atom in nine of ten, but about one magnetic run in fifty ended in another state."}, "notes": ["The moments are spins alone, and a site's is that within a sphere whose radius is about 0.4 of its atom's shortest bond.", "The values with spin–orbit coupling rest on a further run, with no atom moved and the spins started along c. All the others leave it out.", "In our tests on five chlorides and bromides, the gap in r²SCAN with a U was up to 1.5 eV too narrow.", "With spin–orbit coupling a gap in r²SCAN+U+rVV10 is usually too narrow, so it needn't be nearer the real one than the gap without."], "caution": "Some of these results are doubtful; see the notes after them.", "structure": {"cell": {"a": 12.976, "b": 9.809, "c": 6.333, "beta": 97.61}, "sites": [["Mn", "2a", 0, 0, 0], ["Ga", "4i", 0.1966, 0, 0.6339], ["I", "4i", 0.3894, 0, 0.7365], ["I", "8j", 0.1054, 0.2064, 0.7767], ["Cl", "4i", 0.1676, 0, 0.2766]], "relaxed_in": "r²SCAN+U+rVV10 (U = 1.7 eV on Mn)", "starting_structure": "a calculated one from the Open Quantum Materials Database"}, "values": {"magnetic_order": "antiferromagnetic", "kind_of_order_is_decided_in_this_method": false, "net_moment_μB_per_formula_unit": 0.0, "site_moments_μB": {"Mn": [4.51, -4.51]}, "with_spin_orbit": {"sizes_of_spin_moments_μB": {"Mn": 4.51}}, "without_it_on_the_same_k_points": {"sizes_of_spin_moments_μB": {"Mn": 4.51}}, "list_of_orders": [{"order": "the ground state's order (spins opposed in all of the Mn–Mn pairs at 6.33 Å and all at 8.13 Å)", "energy_meV_per_magnetic_atom": -0.5}, {"order": "spins opposed in all of the Mn–Mn pairs at 6.33 Å and half at 8.13 Å", "energy_meV_per_magnetic_atom": -0.4}, {"order": "spins opposed in all of the Mn–Mn pairs at 6.33 Å and none at 8.13 Å", "energy_meV_per_magnetic_atom": -0.3}, {"order": "spins opposed in none of the Mn–Mn pairs at 6.33 Å and all at 8.13 Å", "energy_meV_per_magnetic_atom": -0.2}, {"order": "parallel spins", "energy_meV_per_magnetic_atom": 0}]}, "ground_state": {"method": "r²SCAN+U+rVV10", "program": "dft", "energy_above_hull_meV_per_atom": 25}, "notes_on_the_results": {"notes": ["By their coarse meshes of k-points, the list's energies can be several meV off.", "The lowest orders that were compared lie within 1 meV per magnetic atom of each other, so in this method the crystal would order only below about 10 K, if at all, unless other pairs of spins couple more strongly.", "The magnetic order is undecided, since the lowest states are too close to rank with confidence. One of them has a net moment of 5.0 μB per formula unit, and the values are for another. Spins are opposed in all of the Mn–Mn pairs at 6.33 Å and in all at 8.13 Å. With its spins parallel, the net moment is 5.00 μB per formula unit, which counts the spin outside the spheres too.", "This is the lowest state found from ten collinear starts. The list's distances and energies, per Mn, are from rougher runs with fewer k-points, on the structure relaxed from parallel spins. With the full k-points, and relaxed only where that promised a gain, this state lies 0.5 meV per Mn below parallel spins. Relaxing this order promised next to no gain, so its structure is the one to which the parallel start relaxed. In the rougher runs, an opposed order at −0.4 meV per Mn has a gap in r²SCAN+U+rVV10 that is 0.13 eV wider than parallel spins'. The list leaves out further states, from −0.1 up.", "The ground state's band edges weren't searched for again with spin–orbit coupling, so its gap with that may be too wide."]}}